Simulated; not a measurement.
{"formula": "Cs3UF8", "space_group": "P6_3mc", "property": "relaxed structure and formation energy", "method": {"name": "r²SCAN+U (U = 1 eV on uranium)", "program": "dft", "known_error": "On oxides and halides of Ce and uranium in our tests, it missed measured formation enthalpies by 0.04 eV per atom on average."}, "notes": ["A learned potential took the relaxation's first steps, and DFT finished it. No distortion of lower symmetry was looked for, except any that an order of spins or orbitals brings, so the crystal may be unstable against one.", "The values with spin–orbit coupling rest on a further run, with no atom moved and the spins started along c. All the others leave it out.", "The hull is built from a list of measured and predicted phases of these elements, in the same method. Most of those were relaxed by a learned potential and then loosely by DFT, which in a few left the potential's cell as it was.", "The energies of the metals with a U, and of O₂, F₂ and Cl₂, each have a shift that is fitted to measured formation enthalpies.", "In our tests on fluorides of Cr and Co, the method favoured the metal's higher valence by about 0.2 eV per metal atom, which bears on the energy above the hull.", "A label such as F1 counts that element's sites, in the structure's order.", "The formation energy is relative to bcc Cs, uranium's fitted energy and F₂'s fitted energy.", "The moments on uranium are the spins alone, without the orbital moment, which opposes the spin and is usually as large or larger. The real moments on uranium, and their order, may be quite different, or they may vanish.", "Uranium has no stable isotope, so this crystal is radioactive.", "The formation energy isn't corrected for spin–orbit coupling.", "In our tests on UO₂, CeO₂ and CeF₃, the gap in r²SCAN+U was about 1 to 3 eV too narrow (against the measured gaps in Chen and Kaltsoyannis, J. Phys. Chem. C 126, 11426, 2022; Lukens et al., Chemical Science, 2023; and Itoh et al., Journal of Luminescence, 2009).", "With spin–orbit coupling a gap in r²SCAN+U is usually too narrow, so it needn't be nearer the real one than the gap without.", "r²SCAN+U can choose the wrong magnetic order, or give one to a crystal that really has none."], "caution": "Some of these results are doubtful; see the notes after them.", "structure": {"cell": {"a": 9.142, "c": 7.067}, "sites": [["Cs", "6c", 0.1557, 0.8443, 0], ["U", "2b", "1/3", "2/3", 0.503], ["F", "2a", 0, 0, 0.2409], ["F", "2b", "1/3", "2/3", 0.1889], ["F", "6c", 0.204, 0.796, 0.4143], ["F", "6c", 0.4389, 0.5611, 0.6879]], "relaxed_in": "r²SCAN+U (U = 1 eV on uranium)", "before_relaxation": {"source": "a guess, made by putting other elements into another crystal's structure, and relaxing or resizing it with learned potentials", "space_group": "P6_3mc", "cell": {"a": 9.158, "c": 7.066}, "sites": [["Cs", "6c", 0.154, 0.846, 0], ["U", "2b", "1/3", "2/3", 0.4949], ["F", "2a", 0, 0, 0.245], ["F", "2b", "1/3", "2/3", 0.186], ["F", "6c", 0.2044, 0.7956, 0.4082], ["F", "6c", 0.4387, 0.5613, 0.6804]]}}, "values": {"formation_energy_eV_per_atom": -3.463, "energy_above_hull_meV_per_atom": 0, "band_gap_eV": 2.25, "gap_is_direct": true, "least_direct_gap_eV": 2.25, "density_g_per_cm3": 5.12, "volume_Å3_per_atom": 21.31, "magnetic_order": "ferromagnetic", "kind_of_order_is_decided_in_this_method": false, "net_moment_μB_per_formula_unit": 1.0, "band_gap_with_spin_orbit_eV": 1.91, "dimensions_of_bonding": 3, "is_polar": true, "nearest_neighbours_Å": {"U–F": 2.12, "Cs–F": 2.99}, "neighbours": {"Cs": "10 F at 2.99 to 3.54 Å [1 more F at 4.21 Å]", "U": "7 F (3 at 2.12, 3 at 2.14 and 1 at 2.22 Å)", "F1": "6 Cs (3 at 3.00 and 3 at 3.07 Å)", "F2": "1 U at 2.22 Å and 3 Cs at 3.11 Å", "F3": "1 U at 2.14 Å and 3 Cs (2 at 2.99 and 1 at 3.03 Å)", "F4": "1 U at 2.12 Å and 4 Cs (2 at 3.30 and 2 at 3.54 Å)"}, "lowest_mixture_of_other_formulas": [{"formula": "Cs2UF7", "space_group": "C2/c", "share_of_atoms": 0.833, "formation_energy_eV_per_atom": -3.552, "structure_is_by_analogy": true}, {"formula": "CsF", "space_group": "Fm-3m", "share_of_atoms": 0.167, "formation_energy_eV_per_atom": -2.867, "structure_is_from": "the Materials Project"}], "energy_above_that_mixture_meV_per_atom": -26}, "notes_on_the_results": {"notes": ["The lowest orders that were compared lie within 1 meV per magnetic atom of each other, so in this method the crystal would order only below about 10 K, if at all, unless other pairs of spins couple more strongly.", "Another structure of this formula, one built by analogy with a form of Na₃UF₈, in space group I4/mmm, lies 9 meV per atom above the crystal.", "The relaxed crystal is itself among the listed phases, one built by analogy with a form of K₃TaF₈.", "The magnetic order is undecided, since the lowest states are too close to rank with confidence.", "Occupations of the f shells' natural orbitals, out of 1 for each spin, with U = 1 eV on uranium: U, majority 0.99, 0.18, 0.15 × 2, 0.08 × 3 and minority 0.15, 0.12 × 2, 0.08 × 3, 0.05. These 5f orbitals are found without spin–orbit coupling, which would mix them, so the real states are combinations of them.", "The electrons with a U may settle in several states, and this is the lowest that a search found in this cell.", "The band gap is direct, at K. Both edges of the gap belong to the majority spin. The valence bands are as high at Γ, to within 0.01 eV."]}, "run_times": {"relaxation_and_ground_state": ["The learned potential PET-OMat, first guess at the structure, which DFT may not use (24 atoms): 10 s on 4 vCPUs (AMD EPYC).", "r²SCAN+U single point, 7 runs (24 atoms): from 31 s (36 k-points, light settings) to 2.5 min (36 k-points, spin-polarised) on 4 vCPUs (Intel Xeon), summing to 8.9 min.", "r²SCAN+U single point, 6 runs (spin-polarised): from 32 s (24 atoms, 4×4×4 k-mesh, light settings) to 1.9 min (48 atoms, 32 k-points, light settings) on 16 vCPUs (Intel Xeon), summing to 7.8 min.", "r²SCAN+U search for the lowest filling of the orbitals, 2 runs (24 atoms, 2×2×2 k-mesh, spin-polarised, light settings): 25 to 32 s each on 4 vCPUs (Intel Xeon).", "r²SCAN+U relaxation (24 atoms, 36 k-points, spin-polarised, 6 steps): 2.4 min on 16 vCPUs (Intel Xeon).", "r²SCAN+U single point with band energies, 3 runs (24 atoms, spin-polarised): from 77 s (3×3×3 k-mesh, bands at 14 k-points) to 1.8 min (96 k-points, bands at 13 k-points) on 16 vCPUs (Intel Xeon), summing to 4.9 min.", "r²SCAN+U+SOC single point with band energies, 2 runs (24 atoms, 3×3×3 k-mesh): 4.5 min (bands at 14 k-points) and 22 min (with a search for the band edges over many further k-points) on 16 vCPUs (Intel Xeon).", "Together these used 12 vCPU-hours."]}}